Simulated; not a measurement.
{"formula": "K3Sr(BO3)2", "space_group": "P-3m1", "property": "magnetic ordering temperature, exchange couplings and magnons", "method": {"name": "r²SCAN linear response, with a classical Monte Carlo", "program": "The DFT code and UppASD 6.0.2"}, "notes": ["These values belong to the calculated collinear order, which may well not be the real one, and another order would have others.", "The spins are turned slightly, with all the electrons free to relax, and the energy is mapped on E = −Σ J e·e over pairs of unit vectors, so a positive J favours parallel spins.", "The Curie–Weiss temperature is much rougher than an ordering temperature, and can have the wrong sign where couplings compete.", "A coupling's neighbours are the number of such pairs that an atom of its first site has, on average.", "The remaining notes are on the crystal's structure and ground state.", "r²SCAN can give a metal moments that are too large, or that the real one lacks, and can choose the wrong order."], "caution": "Some of these results are doubtful; see the notes after them.", "values": {"curie_temperature_K": 37, "mean_field_temperature_K": 136, "curie_weiss_temperature_K": 136, "model_keeps_the_order": true, "magnon_bandwidth_meV": 617, "spin_wave_stiffness_meV_Å2": 133, "exchange_stiffness_pJ_per_m": 0.27, "mean_spins_with_what_they_induce_μB": {"O": 0.17}, "chief_couplings": [{"pair": "O–O", "distance_Å": 2.38, "neighbours": 2, "J_meV": 14.8}, {"pair": "O–O", "distance_Å": 3.34, "neighbours": 2, "J_meV": 1.0}, {"pair": "O–O", "distance_Å": 3.68, "neighbours": 2, "J_meV": 0.19}, {"pair": "O–O", "distance_Å": 4.98, "neighbours": 4, "J_meV": 0.12}, {"pair": "O–O", "distance_Å": 4.98, "neighbours": 1, "J_meV": 0.03}, {"pair": "O–O", "distance_Å": 5.72, "neighbours": 6, "J_meV": 0.34}, {"pair": "O–O", "distance_Å": 10.19, "neighbours": 6, "J_meV": -0.01}]}, "structure": {"cell": {"a": 5.72, "c": 6.889}, "sites": [["K", "1a", 0, 0, 0], ["K", "2d", "1/3", "2/3", 0.2455], ["Sr", "1b", 0, 0, 0.5], ["B", "2d", "1/3", "2/3", 0.7271], ["O", "6i", 0.1949, 0.8051, 0.727]], "relaxed_in": "r²SCAN", "starting_structure": "a calculated one from the Alexandria database"}, "ground_state": {"method": "r²SCAN", "program": "dft", "energy_above_hull_meV_per_atom": 37, "magnetic_order": "ferromagnetic", "kind_of_order_is_decided_in_this_method": false}, "notes_on_the_results": {"notes": ["No d or f shell in it has a moment of over 0.25 μB, so the model takes the atoms with the largest moments for its spins. Such moments needn't act as rigid spins, so its temperatures may be far off.", "An oxide or a halide without a gap is often a false metal, whose couplings can be far from the real crystal's.", "In this calculation it is a metal.", "All of one atom's couplings add up to: O +35.2 meV. The model fades them out between 12 and 24 Å, and each sum is of the faded ones, though the chief couplings are given whole.", "In the model this order is stable against every small turn, so no spiral, canting or other order lies lower.", "In one direction its order has next to no stiffness, since its layers or chains are hardly coupled or since couplings cancel, and a lone layer or chain of such spins never quite orders. So the Monte Carlo's figure is only an estimate: the temperature at which the order spreads across the finite sample that was simulated, or across one of its layers. Whether and where the real crystal orders would depend on its anisotropy and on quantum fluctuations, which are left out.", "The magnons are from linear spin-wave theory without anisotropy. Their stiffness is the geometric mean of three principal values that run from 17 to 380 meV Å². The higher magnons would be broadened by the electrons' spin flips. The model holds these small moments at a fixed size, so its magnons may be far off.", "The response is on a k-mesh of 525 points, with a smearing of 0.1 eV.", "Moments this small change their size as they turn, which the model leaves out, so the temperatures may be wrong by a factor of two or more.", "A metal's distant couplings converge slowly. In our test on 142 metals of up to 16 atoms, by the force theorem, a k-mesh 1.5 times as fine, with the couplings faded out by 36 Å, changed the mean-field temperature by a median 1%. It changed those stiffnesses and magnon speeds that we would give as values by a median 3%, and one in ten by over 14%, and it reversed the order's stability against small turns in 9 of the metals.", "The remaining notes are on the crystal's structure and ground state.", "The magnetic order is undecided, since a rougher run with opposed spins, which are slight within the atomic spheres, ended near or below parallel spins and wasn't followed up.", "The ground state's Fermi level lies about 0.4 eV below a gap of about 3.4 eV, with 1 hole between them for every 12 atoms. The crystal's carriers and moments are those of holes in its anions' p bands. A functional without exact exchange spreads such holes too far, and so can a hybrid on the same symmetric structure. A real crystal would probably trap them, on single anions or in bonds between two, and not be a magnetic metal."]}, "run_times": {"this_property": ["r²SCAN single point (12 atoms, 100 k-points, spin-polarised, light settings): 11 s on 4 vCPUs (Intel Xeon).", "r²SCAN single point with exchange couplings (12 atoms, 525 k-points, spin-polarised): 5.7 min on 8 vCPUs (Intel Xeon).", "UppASD, classical Heisenberg Monte Carlo temperature scan with the model's ground state and spin waves (6 spins and 5,322 couplings per cell, supercells of some thousands of spins): 9.1 min on 2 vCPUs (AMD EPYC).", "Together these used 65 vCPU-minutes."]}}